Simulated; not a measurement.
{"formula": "Hf2MnGa2", "space_group": "C2/m", "property": "magnetic ground state among collinear orders", "method": {"name": "r²SCAN", "program": "dft", "known_error": "On metals of V to Ni other than oxides and halides in our tests, it told rightly whether a magnet has a net moment or is an antiferromagnet in 82 of 96, made strong magnets' net moments 14% too large on average, and gave moments to 13 of 22 that have no magnetic order. Its competing phases and elements may have used any of our builds. Put on one zero, their energies agreed within 0.13 meV per atom in nine of ten, but about one magnetic run in fifty ended in another state."}, "notes": ["The moments are spins alone, and a site's is that within a sphere whose radius is about 0.4 of its atom's shortest bond.", "A label such as Hf1 counts that element's sites, in the structure's order.", "The values with spin–orbit coupling rest on a further run, with no atom moved and the spins started along c. All the others leave it out.", "Plain r²SCAN's moments in the antiferromagnetic metals that we tested were about right where the measured ones are large, but 1 to 2 μB too high where those are about 2 μB or less. Plain r²SCAN also gives moments, small or large, to many metals that have no magnetic order."], "caution": "Some of these results are doubtful; see the notes after them.", "structure": {"cell": {"a": 10.256, "b": 4.033, "c": 9.572, "beta": 117.06}, "sites": [["Hf", "4i", 0.0072, 0, 0.18], ["Hf", "4i", 0.1863, 0, 0.6059], ["Mn", "4i", 0.2804, 0, 0.1423], ["Ga", "4i", 0.3653, 0, 0.9313], ["Ga", "4i", 0.4723, 0, 0.6138]], "relaxed_in": "r²SCAN", "starting_structure": "a calculated one from the Alexandria database"}, "values": {"magnetic_order": "antiferromagnetic", "kind_of_order_is_decided_in_this_method": true, "net_moment_μB_per_formula_unit": 0.0, "site_moments_μB": {"Hf1": [0.09, -0.09], "Hf2": [0.17, -0.17], "Mn": [3.34, -3.34]}, "with_spin_orbit": {"sizes_of_spin_moments_μB": {"Hf": 0.13, "Mn": 3.34}}, "without_it_on_the_same_k_points": {"sizes_of_spin_moments_μB": {"Hf": 0.13, "Mn": 3.34}}, "list_of_orders": [{"order": "the ground state's order (spins opposed in all of the Mn–Mn pairs at 3.28 Å, all at 5.11 Å and all at 6.18 Å)", "energy_meV_per_magnetic_atom": -61}, {"order": "spins opposed in all of the Mn–Mn pairs at 3.28 Å, all at 5.11 Å and none at 6.18 Å", "energy_meV_per_magnetic_atom": -44}, {"order": "parallel spins", "energy_meV_per_magnetic_atom": 0}, {"order": "spins opposed in none of the Mn–Mn pairs at 3.28 Å, none at 5.11 Å and all at 6.18 Å", "energy_meV_per_magnetic_atom": 4.7}]}, "ground_state": {"method": "r²SCAN", "program": "dft", "energy_above_hull_meV_per_atom": 26}, "notes_on_the_results": {"notes": ["By their coarse meshes of k-points, the list's energies can be several meV off.", "Spins are opposed in all of the Mn–Mn pairs at 3.21 Å and in none at 4.03 Å. The spins form alternating (001) layers, 2.4 to 6.1 Å apart.", "This is the lowest state found from 12 collinear starts. The list's distances and energies, per Mn, are from rougher runs with fewer k-points, on the structure relaxed from parallel spins. With the two compared states relaxed and with the full k-points, this state lies 73 meV per Mn below parallel spins. The list leaves out further states, from +9.4 up."]}}